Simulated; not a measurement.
{"formula": "Rb2B4O7", "space_group": "P-1", "property": "band gap", "method": {"name": "HSE06, without phonons or spin–orbit coupling, but for the values that name the coupling", "program": "dft"}, "notes": ["Coordinates of k are in the reciprocal axes of the conventional cell."], "structure": {"cell": {"a": 6.656, "b": 9.861, "c": 10.642, "alpha": 89.27, "beta": 76.62, "gamma": 78.69}, "sites": [["Rb", "2i", 0.1383, 0.124, 0.0501], ["Rb", "2i", 0.1682, 0.5201, 0.125], ["Rb", "2i", 0.259, 0.6205, 0.5079], ["Rb", "2i", 0.2624, 0.9906, 0.406], ["B", "2i", 0.0624, 0.1616, 0.7403], ["B", "2i", 0.1978, 0.2906, 0.5521], ["B", "2i", 0.2967, 0.9136, 0.7351], ["B", "2i", 0.3361, 0.3104, 0.7495], ["B", "2i", 0.3528, 0.793, 0.1474], ["B", "2i", 0.3709, 0.5588, 0.8025], ["B", "2i", 0.4052, 0.2919, 0.3202], ["B", "2i", 0.4318, 0.7743, 0.8987], ["O", "2i", 0.0328, 0.2346, 0.6203], ["O", "2i", 0.1401, 0.8441, 0.1687], ["O", "2i", 0.1644, 0.0165, 0.6902], ["O", "2i", 0.1865, 0.2268, 0.8054], ["O", "2i", 0.2101, 0.3064, 0.4218], ["O", "2i", 0.2756, 0.4471, 0.8214], ["O", "2i", 0.2973, 0.9017, 0.8632], ["O", "2i", 0.3152, 0.6579, 0.9004], ["O", "2i", 0.3375, 0.333, 0.6102], ["O", "2i", 0.3689, 0.2547, 0.1982], ["O", "2i", 0.43, 0.8191, 0.643], ["O", "2i", 0.4417, 0.7522, 0.2494], ["O", "2i", 0.4764, 0.7875, 0.0247], ["O", "2i", 0.4827, 0.4255, 0.3087]], "relaxed_in": "r²SCAN", "starting_structure": "a calculated one from the Materials Project"}, "values": {"band_gap_eV": 6.38, "gap_type": "indirect", "valence_top_at": "zone-boundary point k = (0.5, 0.5, 0)", "conduction_bottom_at": "Γ", "least_direct_gap_eV": 6.42, "least_direct_gap_at": "Γ", "band_gap_with_spin_orbit_eV": 6.38}, "ground_state": {"method": "r²SCAN", "program": "dft", "energy_above_hull_meV_per_atom": 0, "band_gap_eV": 5.28, "magnetic_order": "none"}, "notes_on_the_results": {"notes": ["Spin–orbit coupling doesn't change the gap in r²SCAN on this structure, and so is taken not to change HSE06's."], "on_the_method": {"known_error": "In our tests on 19 crystals other than halides to which it gave over 6 eV, HSE06 missed the measured gap, mostly an edge of absorption, by 0.65 eV on average, and was usually too narrow."}}, "run_times": {"this_property": ["HSE06 single point with band energies (52 atoms, 12 k-points, bands at 6 k-points): 31 s on 32 vCPUs (AMD EPYC).", "r²SCAN+SOC single point with band energies (52 atoms, 18 k-points, with a search for the band edges over many further k-points): 48 s on 16 vCPUs (AMD EPYC).", "Together these used 29 vCPU-minutes.", "Of these, the runs added for a study of the band edges with spin–orbit coupling (methods run: r²SCAN+SOC) used 13 vCPU-minutes.", "A calculation may also rest on runs that weren't added for it."]}}